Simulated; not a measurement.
{"formula": "Rb2Ag(SCN)3", "space_group": "P2_1/c", "property": "electric field gradients and quadrupole couplings", "method": {"name": "r²SCAN", "program": "dft", "known_error": "In our tests on 74 crystals, 83 quadrupole couplings of various elements lay typically 10% from the measured ones, and within 25% four times in five, though small ones can be far off."}, "notes": ["The gradients are for atoms at rest. Vzz is the tensor's principal value of largest size. A coupling is the size of eQVzz/h, for the isotope's tabulated quadrupole moment Q (Stone, IAEA, INDC(NDS)-0833, 2021). A site's number counts its element's sites in the structure's order.", "The remaining notes are on the crystal's structure and ground state.", "r²SCAN puts Cu's and Ag's filled d levels too high, so such a compound's gap is typically 0.6 to 1.1 eV too narrow, and can close."], "caution": "Some of these results are doubtful; see the notes after them.", "values": {"sites": {"Rb1": {"Vzz_1e21_V_per_m2": -3.18, "asymmetry": 0.95, "isotope": "87Rb", "quadrupole_coupling_size_MHz": 10.3, "highest_NQR_line_MHz": 5.84}, "Rb2": {"Vzz_1e21_V_per_m2": 3.44, "asymmetry": 0.46, "isotope": "87Rb", "quadrupole_coupling_size_MHz": 11.1, "highest_NQR_line_MHz": 5.74}, "Ag": {"Vzz_1e21_V_per_m2": -5.17, "asymmetry": 0.93}, "C1": {"Vzz_1e21_V_per_m2": -3.24, "asymmetry": 0.02}, "C2": {"Vzz_1e21_V_per_m2": -3.31, "asymmetry": 0.02}, "C3": {"Vzz_1e21_V_per_m2": -3.24, "asymmetry": 0.05}, "N1": {"Vzz_1e21_V_per_m2": -5.23, "asymmetry": 0.03, "Vzz_axis": "towards a neighbouring C", "isotope": "14N", "quadrupole_coupling_size_MHz": 2.58, "highest_NQR_line_MHz": 1.96}, "N2": {"Vzz_1e21_V_per_m2": -5.1, "asymmetry": 0.15, "Vzz_axis": "towards a neighbouring C", "isotope": "14N", "quadrupole_coupling_size_MHz": 2.52, "highest_NQR_line_MHz": 1.98}, "N3": {"Vzz_1e21_V_per_m2": -5.08, "asymmetry": 0.13, "Vzz_axis": "towards a neighbouring C", "isotope": "14N", "quadrupole_coupling_size_MHz": 2.51, "highest_NQR_line_MHz": 1.96}, "S1": {"Vzz_1e21_V_per_m2": 20.6, "asymmetry": 0.02, "isotope": "33S", "quadrupole_coupling_size_MHz": 34.5, "highest_NQR_line_MHz": 17.3}, "S2": {"Vzz_1e21_V_per_m2": 20.9, "asymmetry": 0.33, "isotope": "33S", "quadrupole_coupling_size_MHz": 35.1, "highest_NQR_line_MHz": 17.9}, "S3": {"Vzz_1e21_V_per_m2": 21.1, "asymmetry": 0.33, "isotope": "33S", "quadrupole_coupling_size_MHz": 35.4, "highest_NQR_line_MHz": 18.0}}}, "structure": {"cell": {"a": 9.31, "b": 16, "c": 7.802, "beta": 107.76}, "sites": [["Rb", "4e", 0.1406, 0.0079, 0.3223], ["Rb", "4e", 0.3047, 0.1568, 0.956], ["Ag", "4e", 0.2607, 0.7422, 0.2719], ["C", "4e", 0.0135, 0.1883, 0.5721], ["C", "4e", 0.2479, 0.5486, 0.3785], ["C", "4e", 0.4397, 0.1515, 0.4925], ["N", "4e", 0.0702, 0.122, 0.5933], ["N", "4e", 0.1781, 0.5166, 0.463], ["N", "4e", 0.3498, 0.1622, 0.3512], ["S", "4e", 0.063, 0.7179, 0.4551], ["S", "4e", 0.3466, 0.5909, 0.259], ["S", "4e", 0.4379, 0.6354, 0.8082]], "relaxed_in": "r²SCAN", "starting_structure": "a calculated one from the Materials Project"}, "ground_state": {"method": "r²SCAN", "program": "dft", "energy_above_hull_meV_per_atom": 121, "magnetic_order": "none"}, "notes_on_the_results": {"notes": ["By Löwdin's projections, N1's p orbital along the axis of Vzz holds 1.47 electrons, and the two across it 1.21 each on average; N2's p orbital along the axis of Vzz holds 1.47 electrons, and the two across it 1.22 each on average; N3's p orbital along the axis of Vzz holds 1.47 electrons, and the two across it 1.22 each on average. These counts move charge from anions to cations, so they compare only between sites with like neighbours, and to about 0.03 electron. In our tests such counts followed large changes of a gradient, but not always those of about 10%.", "Where the asymmetry is near 1, Vzz's sign and axis say little."]}, "run_times": {"this_property": ["r²SCAN single point with electric field gradients (48 atoms, 40 k-points): 35 s on 16 vCPUs (AMD EPYC).", "r²SCAN single point (48 atoms, 40 k-points): 47 s on 16 vCPUs (AMD EPYC).", "Together these used 22 vCPU-minutes."]}}